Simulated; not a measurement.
{"formula": "BaCuF5", "space_group": "Immm", "property": "band gap under pressure", "method": {"name": "r²SCAN, from cells of slightly less and more volume with the shape and atoms relaxed, at 0 K", "program": "dft", "known_error": "In our tests of r²SCAN on nine mostly stiff crystals without moments, the gap's dE/d ln V was on average 1.0 eV from the measured one and its dE/dP 7 meV per GPa, though a soft crystal's error per GPa can be many times that."}, "caution": "The crystal's structure or ground state is in some doubt; see the notes after the results.", "values": {"gap_slope_with_pressure_meV_per_GPa": -36.9, "gap_slope_with_log_volume_eV": 1.91, "least_direct_gap_slope_with_log_volume_eV": 1.85, "hydrostatic_bulk_modulus_GPa": 51.7}, "structure": {"cell": {"a": 4.66, "b": 5.325, "c": 7.737}, "sites": [["Ba", "2a", 0, 0, 0], ["Cu", "2c", 0.5, 0.5, 0], ["F", "2d", 0.5, 0, 0.5], ["F", "8l", 0, 0.2389, 0.3419]], "relaxed_in": "r²SCAN", "starting_structure": "a calculated one from the Alexandria database"}, "ground_state": {"method": "r²SCAN", "program": "dft", "energy_above_hull_meV_per_atom": 73, "band_gap_eV": 0.39, "magnetic_order": "none"}, "notes_on_the_results": {"notes": ["With 1% less and more volume (steps of 0.01 in ln V), and the shape and atoms relaxed, the pressure changes by +0.53 and −0.50 GPa, which is a bulk modulus of 51.7 GPa. Each 1% of volume changes a by 0.36%, b by 0.19% and c by 0.45%.", "The r²SCAN gap changes by −19 meV when squeezed and by +19 meV when stretched, so dE/d ln V is 1.91 eV and dE/dP is −36.9 meV per GPa.", "The least direct gap changes by −19 meV when squeezed and by +18 meV when stretched, so its dE/d ln V is 1.85 eV and its dE/dP is −35.9 meV per GPa.", "The remaining notes are on the crystal's structure and ground state.", "Another structure of this formula, one built by analogy with a form of CuMgF₅, in space group P-1, lies 49 meV per atom below the crystal.", "In r²SCAN, a gap as narrow as this crystal's is often half the real one, or less."]}, "run_times": {"this_property": ["r²SCAN relaxation in a fixed cell, 6 runs (7 atoms, 384 k-points): from 13 s (1 step) to 21 s (3 steps) on 4 vCPUs (AMD EPYC), summing to 99 s.", "r²SCAN single point with band energies, 3 runs (7 atoms, 240 k-points, bands at 54 k-points): 9 to 12 s each on 4 vCPUs (AMD EPYC), summing to 32 s.", "Together these used 8.7 vCPU-minutes."]}}